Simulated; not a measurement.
{"formula": "BaLaPt10", "space_group": "Pmmm", "property": "plasma frequency and Fermi velocity", "method": {"name": "r²SCAN", "program": "The DFT code and BoltzTraP2 26.3.1", "known_error": "In our tests on 28 metals, its plasma frequencies missed the measured ones by 13% in the median and were mostly too high, most of all in the magnets Fe and FeSn, at 1.7 and 2.6 times the measured."}, "notes": ["BoltzTraP2 interpolated the bands from 1080 irreducible k-points. The sums over the Fermi surface are at 300 K, without spin–orbit coupling. The plasma frequency is Drude's, unscreened. All electrons are taken to have one mean free path λ, which isn't calculated. Correlations that make electrons heavier are left out."], "structure": {"cell": {"a": 4.357, "b": 5.503, "c": 9.524}, "sites": [["Ba", "1a", 0, 0, 0], ["La", "1g", 0, 0.5, 0.5], ["Pt", "1d", 0.5, 0, 0.5], ["Pt", "1f", 0.5, 0.5, 0], ["Pt", "2q", 0, 0, 0.3379], ["Pt", "2r", 0, 0.5, 0.1724], ["Pt", "4v", 0.5, 0.2532, 0.256]], "relaxed_in": "r²SCAN", "starting_structure": "a calculated one from the Alexandria database"}, "values": {"plasma_frequency_eV": 4.54, "rms_fermi_velocity_1e5_m_per_s": 4.78, "resistivity_times_mean_free_path_1e-16_ohm_m2": 12.2, "lowest_plasma_frequency_eV": 3.92, "highest_plasma_frequency_eV": 5.58, "resistivity_times_mean_free_path_along_best_axis_1e-16_ohm_m2": 8.08, "resistivity_times_mean_free_path_along_worst_axis_1e-16_ohm_m2": 16.6}, "ground_state": {"method": "r²SCAN", "program": "dft", "energy_above_hull_meV_per_atom": 0, "magnetic_order": "none"}, "notes_on_the_results": {"notes": ["The plasma frequency is 5.58 eV along a, 3.92 along c and 3.92 along b, with a root mean square of 4.54. On their own k-mesh, these sums have 0.66 states per eV and atom at the Fermi level.", "The resistivity times λ is 8.08 × 10⁻¹⁶ Ω m² along a, 16.3 along c and 16.6 along b, with a harmonic mean of 12.2."]}, "run_times": {"this_property": ["r²SCAN single point with band energies, 8 runs (12 atoms, 210 k-points): from 13 s (bands at 72 k-points) to 36 s (bands at 320 k-points) on 16 vCPUs (AMD EPYC), summing to 3.2 min.", "BoltzTraP2, band interpolation and Boltzmann transport, 4 runs (12 atoms): from 4 s (7 bands, 72 irreducible k-points) to 10 s (8 bands, 1,080 irreducible k-points) on 4 vCPUs (AMD EPYC), summing to 24 s.", "Together these used 53 vCPU-minutes."]}}